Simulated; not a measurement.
{"formula": "HoB2", "space_group": "P6/mmm", "property": "relaxed structure and ground state", "method": {"name": "optB86b-vdW", "program": "VASP 6.6.1", "in_general": "The crystal is relaxed with density functional theory in VASP, a plane-wave PAW code, using optB86b-vdW, a nonlocal van der Waals functional, with spin. DFT starts from a learned potential's guess (PET-MAD or PET-OMat) where that lies near the starting structure, and from the starting structure too where the guess goes far. A few collinear magnetic orders are tried wherever a moment survives, and the relaxation keeps the starting symmetry unless such an order lowers it. All this is at 0 K, for perfectly ordered crystals, without zero-point energy, spin–orbit coupling or a Hubbard U. VASP gives the energies, forces and stresses, and our own optimiser moves the atoms and the cell, with the stress corrected for the finite cutoff.", "caveats": ["Holding 4f in the core can leave false steps in formation energy against La and Lu, which keep it in the valence. We haven't measured them in optB86b-vdW. A frozen 4f shell overstates the lanthanides' contraction. In our r²SCAN tests against measured cells, insulators' volumes were typically 2% too large with Pr or Nd and 1 to 2% too small with Dy to Tm, against 0.5% too large with Y, La or Lu.", "Our PAW files hold the 4f electrons of Ho in the core, as those of a trivalent ion, so its 4f moments and levels are left out unless a method treats that shell by name."]}, "notes": ["Ho is calculated as trivalent, with its 4f electrons held in the core, so their moment and levels are left out.", "Holding 4f in the core can leave false steps in formation energy against La and Lu, which keep it in the valence. We haven't measured them in optB86b-vdW. A frozen 4f shell overstates the lanthanides' contraction. In our r²SCAN tests against measured cells, insulators' volumes were typically 2% too large with Pr or Nd and 1 to 2% too small with Dy to Tm, against 0.5% too large with Y, La or Lu."], "values": {"volume_Å3_per_atom": 11.82, "density_g_per_cm3": 8.74, "formation_energy_eV_per_atom": -0.67, "band_gap_eV": 0.0, "magnetic_order_without_4f_moments": "none"}, "structure": {"cell": {"a": 3.274, "c": 3.821}, "sites": [["Ho", "1a", 0, 0, 0], ["B", "2d", "1/3", "2/3", 0.5]], "relaxed_in": "optB86b-vdW", "starting_structure": "a measured one from the Crystallography Open Database", "before_relaxation": {"space_group": "P6/mmm", "cell": {"a": 3.281, "c": 3.813}, "sites": [["Ho", "1a", 0, 0, 0], ["B", "2d", "1/3", "2/3", 0.5]]}}, "measured": ["Measured at an unlisted temperature: a = 3.281 Å and c = 3.813 Å (Institute of Physics, Conference Series 37, 255, 1978; COD 1510717). The relaxed volume is 0.2% smaller."], "notes_on_the_results": {"notes": ["Relaxed HoB₂: space group P6/mmm, 3 atoms in the primitive cell, 11.82 Å³ per atom, 8.74 g/cm³", "Neighbours: Ho has 12 B at 2.69 Å and 6 Ho at 3.27 Å. B has 3 B at 1.89 Å and 6 Ho at 2.69 Å.", "Formation energy: −0.670 eV per atom, from hcp Ho (space group P6_3/mmc) and α-rhombohedral B (space group R-3m).", "Magnetism: no moments. No lower state came from starting with parallel spins. Ho's 4f moment is left out, since its 4f electrons are held in the core.", "Band gap (optB86b-vdW): none, so it is a metal. The density of states at the Fermi level, averaged over about 0.1 eV, is 0.32 per eV per atom."]}, "run_times": {"this_calculation": ["VASP, optB86b-vdW single point, 3 runs (3 atoms, light settings): from 9 s (900 k-points) to 16 s (900 k-points, spin-polarised) on 16 vCPUs (AMD EPYC), summing to 37 s.", "The learned potential PET-OMat, finite-difference Hessian to precondition DFT's relaxation, 2 runs (3 atoms): 8 to 10 s each on 4 vCPUs (Intel Xeon).", "VASP, optB86b-vdW relaxation, 2 runs (3 atoms, 3 steps): 26 s (648 k-points) and 44 s (3,584 k-points) on 16 vCPUs (AMD EPYC).", "VASP, optB86b-vdW single point with band energies (3 atoms, 1,440 k-points, bands at 248 k-points): 19 s on 16 vCPUs (AMD EPYC).", "Together these used 35 vCPU-minutes."]}}